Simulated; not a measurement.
{"material": "amorphous Al₅₉La₂₃Ti₁₈ oxide", "family": "amorphous high-κ oxides", "design": {"base": "Al", "second": "La", "second_percent": 23, "third": "Ti", "third_percent": 18, "fourth": null, "fourth_percent": 0, "nitrogen": 0}, "nominal_atomic_percent": {"Al": 22.78, "La": 8.88, "O": 61.39, "Ti": 6.95}, "method": "One cell of this glass, which learned potentials quenched from the melt and DFT then relaxed. One cell's values scatter about the glass's. Springs kept the hot anions from pairing. So fast a quench leaves more disorder than a real glass has, and the composition may really crystallise or unmix. VASP then calculated the cells in r²SCAN+rVV10 at one k-point, without spin. A cell counts as relaxed if no force is over 0.15 eV/Å. A learned potential proposes how the ions follow a strain or a field, and directions in which it slides are pinned. That can leave one cell's modulus a fifth too high. The moduli are Voigt's averages, an upper bound. Neighbours are counted within 1.32 times the cation's usual distance to its three nearest anions, and their means are over the cations. The mean bond length averages each kind of bond's median. The formation energy is from the elements' crystals and molecules, whose runs had their own cutoff and k-meshes, with no correction. The electrons' responses are plain r²SCAN's. The spectrum is of independent electrons on a finer mesh, with the empty bands raised by HSE06's shift. Tauc's line is fitted where α is 30,000 to 200,000 per cm, and no gap is given where it ends well below the cells' lowest transitions. The index is at 633 nm, from ε∞ in a finite field, with that spectrum's dispersion.", "check_against_measurements": {"summary": "Against measurements on dense films and bulk glasses of oxides and oxynitrides, this method's mean error, and its root-mean-square error in a change, were: density 1% low and 5% (45 cases); Young's modulus 18% low and 21% (29 cases); index 1% high and 3% (34 cases); dielectric constant κ 3% low and 37% (76 cases); Tauc gap 13% low and 23% (31 cases, and 1 with no value). Over amorphous materials of all sorts, they were 1% high and 2% for 50 bond lengths, and 1% high and 13% for 53 coordination numbers. No formation energy or thermal conductivity was compared.", "properties": {"density": {"bar": "met", "least_change_taken_as_resolved": "12%"}, "Young's modulus": {"bar": "missed, with an error in a change of 21% (23% among films), against a bar of 11% and 64% for predicting no change", "least_change_taken_as_resolved": "26%"}, "refractive index": {"bar": "missed, with an error in a change of 4.1% among films, against a bar of 3.5% and 19% for predicting no change", "least_change_taken_as_resolved": "7%"}, "dielectric constant κ": {"bar": "missed, with an error in a change of 37% (45% among films), against a bar of 15% and 90% for predicting no change", "least_change_taken_as_resolved": "57%"}, "Tauc gap": {"bar": "missed, with an error in a change of 23%, against a bar of 9% and 39% for predicting no change", "least_change_taken_as_resolved": "26%"}, "mean bond length": {"bar": "missed, with an error in a change of 2.7% among films, against a bar of 2% and 22% for predicting no change", "least_change_taken_as_resolved": "4%"}, "mean coordination number": {"bar": "missed, with an error in a change of 13% (15% among films), against a bar of 10% and 69% for predicting no change", "least_change_taken_as_resolved": "17%"}}}, "atoms_in_the_cell": {"Al": 23, "La": 9, "O": 62, "Ti": 7}, "density_g_per_cm3": 4.214, "youngs_modulus_gpa": 112.095, "mean_coordination": 5.154, "mean_bond_length_angstrom": 2.042, "formation_energy_ev_per_atom": -3.388, "static_dielectric_constant": 14.424, "refractive_index": 1.892, "tauc_gap_ev": 4.931, "bulk_modulus_gpa": 100.328, "shear_modulus_gpa": 42.661, "electronic_dielectric_constant": 3.479, "hse06_gap_between_levels_at_gamma_ev": 4.737, "failures": [], "structure_from_the_learned_potential": {"cubic_cell_side_angstrom": 10.798, "positions_angstrom": {"Al": [[6.206, 5.676, 4.256], [7.975, 2.4, 7.121], [5.026, 9.228, 1.275], [1.984, 0.993, 4.644], [4.761, 2.954, 7.309], [1.893, 4.785, 1.066], [4.688, 1.626, 4.549], [3.668, 0.176, 7.38], [8.322, 9.937, 2.284], [2.149, 10.095, 0.94], [8.505, 8.098, 8.663], [9.257, 10.456, 7.164], [7.821, 0.894, 4.692], [6.029, 1.404, 9.439], [0.873, 9.649, 6.273], [2.355, 3.852, 9.032], [8.299, 4.053, 4.404], [0.999, 1.105, 8.421], [5.382, 4.348, 9.847], [3.595, 6.795, 10.503], [0.365, 9.425, 3.564], [5.998, 8.581, 3.652], [2.554, 9.067, 8.902]], "La": [[10.524, 7.918, 0.77], [3.531, 1.995, 1.421], [10.489, 1.725, 2.135], [6.896, 2.604, 2.049], [3.736, 6.924, 6.595], [0.337, 4.002, 6.244], [2.547, 7.096, 3.252], [9.077, 7.255, 5.161], [9.307, 4.094, 9.935]], "O": [[8.609, 2.078, 0.446], [4.623, 5.474, 0.062], [9.062, 3.416, 2.802], [4.701, 1.443, 8.264], [10.092, 7.349, 9.274], [4.47, 3.047, 3.266], [0.122, 6.369, 6.721], [3.407, 0.776, 3.672], [0.271, 6.547, 2.658], [9.126, 3.69, 7.669], [1.547, 0.921, 1.115], [8.285, 6.775, 7.49], [7.3, 8.028, 9.945], [4.939, 0.373, 6.021], [6.911, 4.435, 3.287], [2.517, 3.592, 10.743], [1.655, 2.657, 7.968], [9.746, 5.109, 4.426], [4.517, 8.255, 2.655], [6.993, 7.17, 3.837], [5.572, 2.681, 10.611], [9.041, 9.857, 8.8], [8.524, 2.555, 5.311], [7.064, 4.726, 9.366], [2.402, 0.096, 8.719], [2.184, 6.503, 0.762], [1.039, 5.054, 8.857], [5.593, 6.186, 7.565], [9.858, 9.181, 6.166], [5.054, 8.449, 5.296], [2.513, 4.659, 2.706], [0.263, 4.077, 1.213], [2.816, 7.127, 8.924], [4.033, 2.835, 5.748], [6.331, 1.51, 4.049], [10.529, 1.347, 9.658], [7.712, 1.599, 8.841], [4.076, 4.077, 8.511], [3.87, 10.495, 1.022], [2.319, 0.037, 6.118], [1.451, 8.574, 7.571], [4.23, 9.315, 8.007], [0.485, 0.302, 4.016], [6.621, 9.475, 2.082], [7.923, 0.579, 6.484], [1.213, 8.55, 4.824], [2.294, 5.216, 5.535], [9.083, 5.825, 1.005], [4.645, 8.264, 10.599], [8.531, 0.694, 3.074], [6.449, 3.317, 7.179], [1.632, 2.751, 4.547], [7.126, 9.783, 4.654], [0.022, 0.457, 7.111], [6.877, 9.024, 7.631], [1.657, 9.061, 10.426], [9.201, 10.229, 0.744], [4.492, 5.675, 4.519], [7.367, 5.201, 5.581], [1.406, 9.09, 2.189], [9.547, 8.883, 3.039], [6.183, 10.582, 10.136]], "Ti": [[8.956, 0.609, 10.076], [5.938, 8.974, 9.315], [9.976, 5.111, 2.364], [0.741, 6.832, 8.27], [6.043, 9.725, 6.139], [7.121, 5.335, 7.502], [3.186, 4.055, 4.343]]}}, "structure_relaxed_by_dft": {"cubic_cell_side_angstrom": 10.801, "positions_angstrom": {"Al": [[6.209, 5.691, 4.254], [7.977, 2.399, 7.124], [5.049, 9.25, 1.249], [1.978, 0.997, 4.645], [4.767, 2.955, 7.308], [1.902, 4.797, 1.08], [4.685, 1.619, 4.552], [3.663, 0.181, 7.374], [8.334, 9.94, 2.284], [2.153, 10.107, 0.944], [8.514, 8.095, 8.673], [9.254, 10.455, 7.169], [7.812, 0.889, 4.701], [6.031, 1.383, 9.44], [0.867, 9.653, 6.282], [2.363, 3.855, 9.037], [8.297, 4.056, 4.406], [1.001, 1.107, 8.427], [5.39, 4.347, 9.855], [3.603, 6.803, 10.508], [0.366, 9.422, 3.573], [5.994, 8.591, 3.641], [2.56, 9.065, 8.907]], "La": [[10.537, 7.928, 0.771], [3.524, 2.005, 1.434], [10.498, 1.738, 2.174], [6.902, 2.603, 2.054], [3.718, 6.907, 6.613], [0.346, 4.013, 6.25], [2.567, 7.122, 3.252], [9.083, 7.249, 5.156], [9.323, 4.079, 9.934]], "O": [[8.613, 2.072, 0.452], [4.65, 5.496, 0.053], [9.051, 3.435, 2.794], [4.716, 1.435, 8.249], [10.089, 7.338, 9.284], [4.46, 3.041, 3.275], [0.101, 6.369, 6.728], [3.401, 0.767, 3.677], [0.269, 6.555, 2.666], [9.143, 3.676, 7.668], [1.538, 0.925, 1.118], [8.273, 6.787, 7.493], [7.291, 8.015, 9.939], [4.922, 0.362, 6.004], [6.905, 4.441, 3.293], [2.531, 3.611, 10.753], [1.667, 2.656, 7.974], [9.753, 5.1, 4.43], [4.527, 8.265, 2.624], [6.997, 7.183, 3.831], [5.578, 2.67, 10.611], [9.047, 9.854, 8.807], [8.512, 2.558, 5.312], [7.071, 4.716, 9.356], [2.404, 0.091, 8.72], [2.189, 6.51, 0.762], [1.048, 5.056, 8.855], [5.588, 6.196, 7.572], [9.854, 9.18, 6.165], [5.035, 8.441, 5.279], [2.522, 4.685, 2.72], [0.281, 4.072, 1.233], [2.83, 7.129, 8.925], [4.031, 2.829, 5.751], [6.328, 1.512, 4.049], [10.528, 1.373, 9.649], [7.715, 1.588, 8.846], [4.084, 4.075, 8.516], [3.872, 10.512, 1.024], [2.311, 0.045, 6.121], [1.442, 8.573, 7.582], [4.226, 9.315, 7.991], [0.475, 0.295, 4.032], [6.633, 9.491, 2.079], [7.925, 0.581, 6.491], [1.218, 8.551, 4.834], [2.315, 5.202, 5.588], [9.119, 5.816, 0.974], [4.628, 8.282, 10.588], [8.53, 0.69, 3.083], [6.453, 3.321, 7.174], [1.626, 2.754, 4.521], [7.101, 9.79, 4.659], [0.024, 0.435, 7.128], [6.874, 9.039, 7.632], [1.666, 9.062, 10.434], [9.214, 10.224, 0.746], [4.49, 5.681, 4.51], [7.373, 5.212, 5.579], [1.408, 9.103, 2.194], [9.551, 8.885, 3.049], [6.165, 10.564, 10.14]], "Ti": [[8.97, 0.612, 10.084], [5.931, 8.958, 9.3], [9.986, 5.116, 2.359], [0.737, 6.835, 8.273], [6.016, 9.711, 6.14], [7.118, 5.342, 7.505], [3.201, 4.067, 4.349]]}}, "run_times": ["melt and quench on the learned potential PET-MAD-S 1.6 (with VASP's single points, to correct its pressure), 6 runs (101 atoms): 4,404 to 5,634 s each on 4 vCPUs (AMD EPYC, Intel Xeon).", "r²SCAN+rVV10 relaxation in VASP, 6 runs (101 atoms): 467 to 1,415 s each on 16 vCPUs (AMD EPYC).", "r²SCAN response to a field in VASP, 4 runs (101 atoms): 1,039 to 2,228 s each on 16 vCPUs (AMD EPYC, Intel Xeon).", "r²SCAN+rVV10 force constants in VASP, 4 runs (101 atoms): 554 to 764 s each on 16 vCPUs (AMD EPYC).", "r²SCAN+rVV10 elastic constants in VASP, 6 runs (101 atoms): 1,084 to 1,900 s each on 16 vCPUs (AMD EPYC, Intel Xeon).", "HSE06 levels in VASP, 4 runs (101 atoms): 148 to 304 s each on 16 vCPUs (AMD EPYC, Intel Xeon).", "r²SCAN optical spectrum in VASP, 4 runs (101 atoms): 544 to 702 s each on 16 vCPUs (AMD EPYC)."]}